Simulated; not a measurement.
{"formula": "Y2Ni4Ga3Ge", "space_group": "P-4m2", "property": "Bader charges", "method": {"name": "r²SCAN, with Bader's analysis of the density", "program": "our DFT code", "known_error": "In our tests on over 100 crystals, our DFT code's and VASP's mean charges of an element differed by 0.01 e in the median, and by about 0.3 e at most, in perchlorates, where our DFT code's match a calculation with all the electrons."}, "notes": ["Sites are numbered by element in the order of the structure's list, and are given only where an element's atoms differ by 0.05 e or more.", "A Bader charge is not an oxidation state: in a salt it's usually smaller, and in an alloy it also counts how the atoms share the space.", "Our own script averages the atoms' charges, and gives any maximum of the density on a bond between two like atoms of a non-metal or metalloid to those atoms.", "Electrons between the atoms, as in an electride, count as an atom's unless the density has a maximum there."], "caution": "The crystal's structure or ground state is in some doubt; see the notes after the results.", "structure": {"cell": {"a": 4.059, "c": 9.677}, "sites": [["Y", "2g", 0, 0.5, 0.2502], ["Ni", "1a", 0, 0, 0], ["Ni", "1b", 0.5, 0.5, 0], ["Ni", "2g", 0, 0.5, 0.6289], ["Ga", "1c", 0.5, 0.5, 0.5], ["Ga", "2g", 0, 0.5, 0.8718], ["Ge", "1d", 0, 0, 0.5]], "relaxed_in": "r²SCAN", "starting_structure": "a calculated one from the Alexandria database"}, "values": {"mean_charges_e": {"Y": 1.75, "Ni": -0.66, "Ga": -0.17, "Ge": -0.37}, "charges_of_unlike_sites_e": {"Ni1": -0.54, "Ni2": -0.54, "Ni3": -0.78, "Ga1": 0.01, "Ga2": -0.26}, "mean_basin_volumes_Å3": {"Y": 15.2, "Ni": 15.7, "Ga": 16.2, "Ge": 17.6}}, "ground_state": {"method": "r²SCAN", "program": "our DFT code", "energy_above_hull_meV_per_atom": 35, "magnetic_order": "ferromagnetic", "kind_of_order_is_decided_in_this_method": false}, "notes_on_the_results": {"notes": ["The remaining notes are on the crystal's structure and ground state.", "The magnetic order is undecided, since the lowest states are too close to rank with confidence. DFT often gives a metal weak moments that the real one lacks, so this one's may not be real."]}, "run_times": {"this_property": ["Our DFT code, r²SCAN single point with Bader charges (10 atoms, 576 k-points, spin-polarised): 49 s on 16 vCPUs (AMD EPYC)."]}}